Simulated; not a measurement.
{"film": "amorphous In–Si oxide (In:Si = 5:1)", "defect": "one added H", "series": "Added H atoms in amorphous In–Si oxide (In:Si = 5:1), from site to site", "method": "Plane-wave PAW DFT in our DFT code, at the one k-point (¼, ¼, ¼) and at the film's own fixed lattice. r²SCAN found the structures, with the middle of a smooth cutoff at 330 eV in the searches and then at 540 eV. HSE06, DD-PBE0 and HISS are single points at those structures, at 510 eV. DD-PBE0 has 1/ε∞ = 0.274 of exact exchange, by the film's calculated ε∞, and HISS is a double range-separated hybrid. An even number of electrons was relaxed without spin, and then tested for a lower magnetic state in r²SCAN, but in the hybrids only at saddles with a narrow gap. \"HSE06, relaxed\" is no single point, but has each structure converged again in HSE06. At each charge DFT relaxed starting structures about the site, and for a full shell that stayed there a learned potential proposed more. The lowest form at the site was taken, which needn't be the lowest in the cell. Where hops were searched, it then settled, step by step, into any lower minimum that it reaches with its electrons kept, either over less than 0.2 eV or, if that minimum is no hop away, by a way no higher than its lowest hop. Values are for the settled form unless they say otherwise. H was searched throughout one sphere, of radius 3.5 Å about an O, so its forms lie at different places. At +1 it's a hydroxyl. At −1 it was searched as H⁻ on metal, and separately as a hydroxyl beside two electrons that metals trap within 4.2 Å of the H, and a level takes the lower of those in each method unless it says otherwise. That second search mostly began by drawing two metals together as the O between them made way, or by making room for a lone pair on any Sn, Sb or Ge. It had no learned potential, hops or settling, so how fast its form arises is unknown, and charge 0 wasn't started from it. A hop moves an O or H by over 1.5 Å to another site, or changes what an H is bonded to. It keeps any trapped electrons at every minimum and saddle on its way, and in r²SCAN has a barrier back of at least 0.15 eV. Its barrier is r²SCAN's highest saddle over the start, with no zero-point energy or correction for images. Where it has several, those within 0.1 eV of that one were tested too, and some lower ones, as where its prefactor is large. Its rate adds the waiting time over any of them that lengthens the wait by a quarter or more in some method. An untested one may still be the slowest. A rate is along that one way, and counts no time in any minimum but the start. A hop's end may fall further. A single hop may be undone, so these aren't the activation energies of diffusion. Climbing-image nudged elastic bands (NEBs) ran towards the likeliest neighbouring minima. A saddle was sought at each hump, and any that converged was relaxed down both sides, until saddles, or NEBs with no hump, joined the two ends, or a few rounds had run. The lowest hops found are given, with each sort of end in turn. Rates are from harmonic transition-state theory with quantum modes and no thermal expansion, times Skodje and Truhlar's tunnelling factor for a parabolic barrier. A prefactor is one saddle's rate divided by exp(−barrier/kT), so it includes the zero-point energy, which the barrier leaves out. Every method's rate has r²SCAN's prefactor, in which any other mode within 15 cm⁻¹ of zero counts as 15. The modes are the whole cell's, at the lower cutoff. Structures and charges are r²SCAN's. A metal counts as bonded to O and to H within 2.65 and 2.45 Å for In and 2.15 and 1.95 Å for Si. A bond to O is broken or made if it passes that by 0.15 Å on both sides. Coordinates are in Å from the O, the vacant site, the H or the middle of two H.", "film's_making": "The film is modelled by 6 cubic and periodic cells of 155 atoms, with no surface and no hydrogen of their own. They're fully oxidised (In at +3, Si at +4), so no cation dopes them, and they have no carriers. A learned potential cooled each from a melt, at 30 K/ps from 1,900 to 700 K, at no pressure. Its cations began mixed at random, and cells so small can't show whether they would separate. r²SCAN relaxed the cells to zero pressure, though a cube keeps a shear stress, mostly of 1 to 2 GPa, and aged them: it put a vacancy (neutral, and +2) or a proton at each O, or a hydride beside each metal atom, relaxed, undid that and relaxed again, and kept forms that were over 0.04 eV lower with no O–O or metal–metal bond. A wider search can still find lower ones. A sputtered or ALD film isn't made so, and its structure may differ.", "known_errors": "A random sample of defects was repeated, across some tens of amorphous oxides of In or Sn with various other cations. At the same structures, 55 r²SCAN barriers differed in VASP by 0.04 eV (root mean square; 5% of their mean). Against the RPA at the same structures, 227 barriers differed by 14% of their mean in r²SCAN, 8% in HSE06, 7% in DD-PBE0 and 18% in HISS (root mean squares). On average r²SCAN's were 7% lower, and HISS's 7% higher. The following tests are of the same methods in amorphous In–Ga–Zn oxides, and not in this film. At 34 sites r²SCAN's search was repeated with twice the effort and another seed. Of their 50 lowest barriers, 37 stayed within 0.05 eV. The rest moved by a median of 24%, and three several-fold, mostly as the defect began in another form. At the full cutoff and with opposite finite differences, 12 hops' r²SCAN prefactors moved by 0.08 of a decade (root mean square; 20%), but the harmonic approximation itself wasn't tested. Converged again in cells eight times as large, in r²SCAN at the lower cutoff, 61 barriers moved by 0.10 eV (root mean square; 12% of their mean), and most where the defect rearranges the film widely. Nine more had saddles whose filled level lay over r²SCAN's conduction edge or within 0.3 eV of it, and at least four of those ionised. Even with their electrons kept at the defect, the nine fell by 25% on average (17% in HSE06 at those structures), and two by over 75%. ", "lab_check": "Nothing that this method gives for defects in this film has been checked against measurements. Against six measured amorphous oxides with Sn or Mg, HSE06's gaps were on average 31% too narrow, and HISS's and DD-PBE0's 12 and 15% off (root mean squares). What follows is of the same method in oxides of In, Ga and Zn alone. We found no measurement of single hops in a film, or of H⁻'s, so only H⁺'s long-range diffusion was tested. For H⁺ in crystalline In₂O₃, HSE06's diffusivity at 450 °C was 6 times the measured one, within our bar of 30 times, but its activation energy was 44% (0.21 eV) too high, which misses our bar of 25%. In amorphous InGaZnO₄, HSE06's diffusivity (a geometric mean of eight cells) was off from four measured ones by a factor of 12 (from the logarithms' root mean square), within the bar of 30, being about 12 times too low at 100 °C and 19 times too high at 400. Its activation energy was 54% (0.44 eV) over the slope through those four, which misses the bar of 25%, and the other methods' were 46 to 68% over. The search was widened after the first comparison, in which HSE06 had a factor of 14 and 61%. The four are from one study, by way of a later paper's figure, of films rich in H whose ratio we took to be 1:1:1, and don't lie on one line: deuterium's slope up to 200 °C is 0.89 eV, and H's from 300 °C is 1.29. In crystalline ZnO, where we set no bar as measured slopes disagree, HSE06's diffusivity at 300 °C was about 85 times two measured ones, which traps may lower. Models of films' anneals and transistors' drift that were built on like calculations have missed their tests against measurements.", "cell": {"atoms": "In50 Si10 O95", "side_Å": 12.6, "film's_density_g/cm³": 6.14}, "site": "cell 1, site 109, an O that was chosen at random, apart from its cell's others", "charges": [{"charge": "+1", "start": {"hydrogen_is": "a hydroxyl", "hydrogen": [{"nearest_O_Å": 0.969, "next_O_Å": 2.5, "between_those_O_Å": 3.32, "nearest_O's_metals": "In at 2.23 Å (6 O), In at 2.31 Å (5 O), In at 2.44 Å (7 O)", "Bader_charge_e": 0.58}]}, "search": "16 relaxations at neighbouring places, 33 NEBs and 42 saddles", "hops": [{"hop": "the proton moves to another O", "saddles_on_the_way": 3, "H_moves_Å": [2.29], "film's_change": {"furthest_move": "O by 0.86 Å", "move_over_0.5_Å": "2 O and 2 In", "bonds_broken": "3 In–O", "bonds_made": "3 In–O"}, "saddle": {"its_unstable_mode_moves_most": "H", "hydrogen": [{"nearest_O_Å": 1.186, "next_O_Å": 1.29, "between_those_O_Å": 2.47, "nearest_O's_metals": "In at 2.12 Å (6 O), In at 2.20 Å (6 O), In at 2.35 Å (5 O)", "Bader_charge_e": 0.6}], "atoms_within_3.5_Å_of_the_moving_H_xyz": "H 0.00 0.00 0.00; O -0.45 0.43 1.01; O 0.55 -0.22 -1.15; In 1.68 0.56 1.53; In -0.74 2.39 0.27; In -0.98 -1.50 -1.78; O 1.40 2.13 -0.05; O 1.12 -1.96 1.28; O -1.25 -2.90 -0.35; In 1.20 1.82 -2.35; O -2.64 -0.18 -1.93; O -0.65 2.80 -1.92; In 2.30 -1.23 -2.31; In -0.94 0.71 3.29", "imaginary_wavenumber_cm⁻¹": 1017}, "end": {"hydrogen_is": "a hydroxyl", "hydrogen": [{"nearest_O_Å": 0.984, "next_O_Å": 1.82, "between_those_O_Å": 2.76, "nearest_O's_metals": "In at 2.11 Å (5 O), In at 2.35 Å (6 O), In at 2.57 Å (6 O)", "Bader_charge_e": 0.6}]}, "end_over_the_start_eV": {"r²SCAN": 0.15, "HSE06": 0.07, "DD-PBE0": 0.06, "HISS": 0.02, "HSE06, relaxed": 0.06}, "barrier_eV": {"r²SCAN": 0.5, "HSE06": 0.5, "DD-PBE0": 0.51, "HISS": 0.56, "HSE06, relaxed": 0.49}, "barrier's_range_across_methods": {"eV": 0.06, "percent_of_their_mean": 12}, "zero-point_change_eV": -0.12, "rates": {"100 °C": {"prefactor_THz": 2700.0, "log10_of_the_rate_per_second": {"r²SCAN": 8.7, "HSE06": 8.7, "DD-PBE0": 8.5, "HISS": 7.9, "HSE06, relaxed": 8.8}, "range_in_decades": 0.8, "H's_rate_over_D's": 5.2}, "250 °C": {"prefactor_THz": 680.0, "log10_of_the_rate_per_second": {"r²SCAN": 10.0, "HSE06": 10.0, "DD-PBE0": 9.9, "HISS": 9.5, "HSE06, relaxed": 10.1}, "range_in_decades": 0.6, "H's_rate_over_D's": 3.2}, "400 °C": {"prefactor_THz": 340.0, "log10_of_the_rate_per_second": {"r²SCAN": 10.8, "HSE06": 10.8, "DD-PBE0": 10.7, "HISS": 10.4, "HSE06, relaxed": 10.8}, "range_in_decades": 0.5, "H's_rate_over_D's": 2.5}}}, {"hop": "the proton moves to another O", "saddles_on_the_way": 3, "H_moves_Å": [1.17], "film's_change": {"furthest_move": "O by 1.30 Å", "move_over_0.5_Å": "7 O and 1 In", "bonds_broken": "7 In–O", "bonds_made": "6 In–O"}, "saddle": {"its_unstable_mode_moves_most": "H", "hydrogen": [{"nearest_O_Å": 1.159, "next_O_Å": 1.29, "between_those_O_Å": 2.42, "nearest_O's_metals": "In at 2.13 Å (6 O), In at 2.19 Å (5 O), In at 2.21 Å (7 O)", "Bader_charge_e": 0.62}], "atoms_within_3.5_Å_of_the_moving_H_xyz": "H 0.00 0.00 0.00; O 0.60 0.38 0.91; O -0.53 -0.10 -1.17; In 0.51 2.30 -0.02; In 0.76 -1.60 -1.79; In -2.52 0.53 -0.97; O 2.42 -0.32 -1.35; O -1.64 2.30 0.03; In 2.80 0.27 0.99; O -2.84 -0.62 1.03; O 0.19 -3.07 -0.51; In 0.40 0.66 3.08; O 2.63 2.08 -0.28; O 2.50 -2.11 0.86", "imaginary_wavenumber_cm⁻¹": 711}, "end": {"hydrogen_is": "a hydroxyl", "hydrogen": [{"nearest_O_Å": 1.009, "next_O_Å": 1.61, "between_those_O_Å": 2.59, "nearest_O's_metals": "In at 2.12 Å (5 O), In at 2.13 Å (6 O)", "Bader_charge_e": 0.62}]}, "end_over_the_start_eV": {"r²SCAN": 0.65, "HSE06": 0.68, "DD-PBE0": 0.69, "HISS": 0.77, "HSE06, relaxed": 0.66}, "barrier_eV": {"r²SCAN": 0.83, "HSE06": 0.87, "DD-PBE0": 0.89, "HISS": 0.99, "HSE06, relaxed": 0.86}, "barrier's_range_across_methods": {"eV": 0.16, "percent_of_their_mean": 18}, "zero-point_change_eV": -0.13, "rates": {"100 °C": {"prefactor_THz": 2300.0, "log10_of_the_rate_per_second": {"r²SCAN": 4.2, "HSE06": 3.6, "DD-PBE0": 3.3, "HISS": 2.0, "HSE06, relaxed": 3.8}, "range_in_decades": 2.1, "H's_rate_over_D's": 3.7}, "250 °C": {"prefactor_THz": 760.0, "log10_of_the_rate_per_second": {"r²SCAN": 6.9, "HSE06": 6.5, "DD-PBE0": 6.3, "HISS": 5.4, "HSE06, relaxed": 6.6}, "range_in_decades": 1.5, "H's_rate_over_D's": 2.7}, "400 °C": {"prefactor_THz": 420.0, "log10_of_the_rate_per_second": {"r²SCAN": 8.4, "HSE06": 8.1, "DD-PBE0": 8.0, "HISS": 7.2, "HSE06, relaxed": 8.2}, "range_in_decades": 1.2, "H's_rate_over_D's": 2.2}}}, {"hop": "the proton moves to another O", "saddles_on_the_way": 1, "H_moves_Å": [2.88], "film's_change": {"furthest_move": "In by 1.31 Å", "move_over_0.5_Å": "6 In and 4 O", "bonds_broken": "10 In–O", "bonds_made": "6 In–O"}, "saddle": {"its_unstable_mode_moves_most": "H", "hydrogen": [{"nearest_O_Å": 1.194, "next_O_Å": 1.26, "between_those_O_Å": 2.43, "nearest_O's_metals": "In at 2.03 Å (4 O), In at 2.14 Å (6 O)", "Bader_charge_e": 0.62}], "atoms_within_3.5_Å_of_the_moving_H_xyz": "H 0.00 0.00 0.00; O 0.27 -0.22 1.14; O -0.34 0.53 -1.09; In -1.14 1.16 1.63; O 0.93 -1.82 -1.16; In 1.92 1.06 -1.24; In -0.55 -0.95 -2.76; In -0.16 -3.06 0.19; O -1.29 2.81 0.48; In -0.92 2.57 -1.65; In 1.19 -1.12 2.85; O 2.20 2.41 0.45; O -1.87 -2.47 1.22; O 3.23 -0.60 -0.75; O 1.20 0.28 -3.23; Si 2.51 -1.99 -1.33", "imaginary_wavenumber_cm⁻¹": 985}, "end": {"hydrogen_is": "a hydroxyl", "hydrogen": [{"nearest_O_Å": 0.996, "next_O_Å": 1.62, "between_those_O_Å": 2.61, "nearest_O's_metals": "In at 2.08 Å (5 O), In at 2.12 Å (6 O)", "Bader_charge_e": 0.62}]}, "end_over_the_start_eV": {"r²SCAN": 0.05, "HSE06": -0.05, "DD-PBE0": -0.06, "HISS": -0.16, "HSE06, relaxed": -0.04}, "barrier_eV": {"r²SCAN": 1.0, "HSE06": 0.99, "DD-PBE0": 1.0, "HISS": 1.02, "HSE06, relaxed": 0.99}, "barrier's_range_across_methods": {"eV": 0.04, "percent_of_their_mean": 4}, "zero-point_change_eV": -0.11, "rates": {"100 °C": {"prefactor_THz": 320.0, "log10_of_the_rate_per_second": {"r²SCAN": 1.0, "HSE06": 1.2, "DD-PBE0": 1.1, "HISS": 0.7, "HSE06, relaxed": 1.1}, "range_in_decades": 0.5, "H's_rate_over_D's": 5.5}, "250 °C": {"prefactor_THz": 86.0, "log10_of_the_rate_per_second": {"r²SCAN": 4.3, "HSE06": 4.4, "DD-PBE0": 4.3, "HISS": 4.1, "HSE06, relaxed": 4.4}, "range_in_decades": 0.3, "H's_rate_over_D's": 3.3}, "400 °C": {"prefactor_THz": 44.0, "log10_of_the_rate_per_second": {"r²SCAN": 6.2, "HSE06": 6.2, "DD-PBE0": 6.2, "HISS": 6.0, "HSE06, relaxed": 6.2}, "range_in_decades": 0.3, "H's_rate_over_D's": 2.6}}}]}, {"charge": "−1", "start": {"hydrogen_is": "H on metal", "hydrogen": [{"nearest_O_Å": 2.313, "its_metals": "In at 1.80 Å (4 O), In at 2.14 Å (5 O)", "Bader_charge_e": -0.42}]}, "search": "42 relaxations at neighbouring places, 12 NEBs and 16 saddles", "ionising": "It can give electrons to the conduction band, as it becomes a hydroxyl. In r²SCAN the lowest such way found has its top 1.16 eV over the start. That is only an upper bound, and has no rate, since the band lies well over its true edge at this k-point.", "hops": "None with a converged saddle and its electrons trapped all the way was found within about 2.5 eV, which doesn't show that there is none."}], "note_on_the_runs": "A run of rough relaxations has up to four, with the time of all and the steps of the longest.", "run_times": ["rough r²SCAN relaxations of a search, in our DFT code, 16 runs (156 atoms): 170 to 3,444 s each on 4 vCPUs (AMD EPYC, Intel Xeon).", "rough r²SCAN bands, with their saddles and descents, in our DFT code, 45 runs (156 atoms): 202 to 6,275 s each on 4 vCPUs (AMD EPYC, AMD EPYC 9755, Intel Xeon).", "r²SCAN saddle search and single point, in our DFT code, 4 runs (156 atoms): 198 to 537 s each on 8 vCPUs (AMD EPYC, Intel Xeon).", "single points in HSE06, DD-PBE0, HISS, with the search for lower states, in our DFT code, 6 runs (156 atoms): 35 to 37 s each on one H100.", "HSE06 saddle search and single point, in our DFT code, 3 runs (156 atoms): 28 to 32 s each on one H100.", "r²SCAN relaxation and single point, in our DFT code, 3 runs (156 atoms): 195 to 271 s each on 8 vCPUs (AMD EPYC, Intel Xeon).", "HSE06 relaxation and single point, in our DFT code, 3 runs (156 atoms): 21 to 24 s each on one H100.", "the whole cell's rough r²SCAN force constants, by finite differences, in our DFT code, 4 runs (156 atoms): 135 to 144 s each on one H100."]}